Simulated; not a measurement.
{"step": "CH3NHCH* → CH3NHC* + H*", "face": "Ni(111)", "about": "Part of a network of reactions for the thermal atomic layer deposition of Ni on itself. The slab was cut from the crystal at rev-vdW-DF2's lattice (a = 3.497 Å), and is 6.1 Å thick, with its lowest 50% of atoms held. It's a magnet in rev-vdW-DF2, with up to 0.7 μB on an atom, and the learned potentials that proposed its structures take no spin. In rev-vdW-DF2's tests of this slab with Cl, CO and an adatom, a finer k-mesh than the energies' moved an energy of adsorption by up to 0.01 eV (0.8%), a wider cell (where the site was the same) by 0.007 eV (0.4%), and more held layers by 0.01 eV (0.6%), where the percentages are of those energies' mean size. r²SCAN+rVV10 makes the clean slab a stronger magnet than rev-vdW-DF2 does (0.81 μB an atom against 0.65), and can stand apart on it: counted from CH₄ and H₂, it puts a C atom 0.48 eV higher, against at most 0.13 on the pure metals without spin.", "method": "Plane-wave PAW DFT in our DFT code. rev-vdW-DF2 made the structures and vibrations, from starts that learned potentials proposed, and r²SCAN+rVV10, optB88-vdW and RPBE are single points on those structures. optB88-vdW is close kin to rev-vdW-DF2, so their agreement shows little, and RPBE has no dispersion, so it binds large fragments too weakly. A star marks what is adsorbed. Each fragment is alone in its cell on a clean face, where a film that grows is crowded and rough. Energies are electronic, with no zero-point energy unless they say so. The slab is Ni64, with its lowest 32 atoms held, in a cell of 0.85 nm² by 22.5 Å, with a dipole correction. Its k-mesh is 2×2 shifted for structures and 3×3 shifted for energies, which are extrapolated from a Gaussian smearing of 0.2 eV. Each energy had a search for lower electronic states. rev-vdW-DF2's also tested for a magnet, and the other methods have spin only where it found one. Wavenumbers are with the slab held still, so by the reduced mass the stretch of a bond to one of its atoms is too low, by up to about half where that atom is much the lighter. Reactants and products are each at their lowest found, and apart, from runs that aren't among those timed here. Atoms count as bonded within 1.22 times the sum of their covalent radii plus 0.1 Å, and hollows of different stacking aren't told apart.", "search": "The learned potential PET-MAD began 18 scans and 40 guesses with the bonds half made, and refined the lowest, which it also tried at 24 other places. Another learned potential climbed from 32 copies of the lowest tops. DFT tried 4 of the lowest paths, and a lower one may exist. Moves between sites and conformers are taken to be faster than the step. One calculator jumped between all these structures, which is the likely cause of any warning on its trajectory's energy.", "known_errors": ["Against 15 barriers of small molecules on Ru, Rh, Ir and NiAl, derived from measurements (three are those of functionals that match molecular beams, one of them RPBE), the mean absolute error was 0.41 eV (46% of the mean size) in rev-vdW-DF2, 0.50 (55%) in r²SCAN+rVV10, 0.35 (39%) in optB88-vdW and 0.16 (18%) in RPBE. On average rev-vdW-DF2 put the 7 from the gas 0.56 eV (77%) too low, the 5 splittings on the surface 0.29 eV (31%) too low and the 3 recombinations 0.28 eV (22%) too high. In rev-vdW-DF2, 29 differences between them of over 0.2 eV (0.87 on average) were 58% off, and 86% had the right sign. So rev-vdW-DF2 missed our pass mark (0.2 eV and 25%, with differences under 50% off and 85% right in sign). RPBE met it. Trends between faces are barely tested. No measured case had a halogen, a precursor or a large ligand, or was on Mo or a silicide.", "A random 162 steps were searched again on PET-MAD alone, about three times as hard and from another seed. In rev-vdW-DF2 its top was over 0.1 eV lower (about 14% of a typical barrier) in 24, and that much higher in 11. Only 10 of the lower ones were converged saddles that lead to the products, and those were at most 0.5 eV lower.", "As a test of the program alone, VASP made r²SCAN+rVV10 single points on the same structures for 1099 steps of smaller fragments without spin. Its barriers differed from our DFT code's by a mean 0.004 eV (0.6% of their mean size), and by at most 0.03."], "outcome": "The top is a saddle that was converged on DFT's forces, with a negative curvature along its mode. DFT relaxations from its two sides gave the structures before and after it. Those could stop at 0.05 eV/Å, so either may be a shelf and no true minimum.", "top_above_the_reactants_eV": {"rev-vdW-DF2": 0.16, "r²SCAN+rVV10": 0.26, "optB88-vdW": 0.23, "RPBE": 0.05, "range": "0.21 eV, 120% of their mean size (0.10 eV without RPBE)"}, "reaction_energy_eV": {"rev-vdW-DF2": -0.69, "r²SCAN+rVV10": -0.58, "optB88-vdW": -0.64, "RPBE": -0.79, "range": "0.21 eV, 31% of their mean size (0.11 eV without RPBE)", "signs": "agree"}, "rates": {"about": "By transition-state theory, at kT/h over the highest in free energy of the top and the two sides, with no tunnelling, diffusion or count of equivalent paths. Where two fragments meet, a constant is per site, and is to be multiplied by both coverages. The adsorbate's atoms vibrate harmonically on a rigid slab, with imaginary modes and those under 50 cm⁻¹ raised to that, which understates the entropy of what is loosely bound.", "°C": [200, 300, 400], "forward": {"rev-vdW-DF2_zero_point_change_to_the_top_eV": -0.14, "rev-vdW-DF2_prefactor_over_the_top_at_300_°C_per_s": "7.2e+13", "log10_rate_constant_per_s": {"rev-vdW-DF2": [13.0, 13.1, 13.1], "r²SCAN+rVV10": [12.5, 12.8, 13.0], "optB88-vdW": [12.7, 13.0, 13.1], "RPBE": [13.0, 13.1, 13.1], "range": [0.5, 0.3, 0.1], "range_without_RPBE": [0.5, 0.3, 0.1]}}, "backward": {"rev-vdW-DF2_zero_point_change_to_the_top_eV": -0.02, "rev-vdW-DF2_prefactor_over_the_top_at_300_°C_per_s": "6.4e+12", "log10_rate_constant_per_s": {"rev-vdW-DF2": [3.4, 4.9, 6.0], "r²SCAN+rVV10": [4.0, 5.6, 6.7], "optB88-vdW": [3.6, 5.3, 6.4], "RPBE": [2.4, 4.1, 5.3], "range": [1.6, 1.5, 1.4], "range_without_RPBE": [0.6, 0.7, 0.7]}}}, "in_rev-vdW-DF2": {"apart": {"CH3NHCH*": "C to 2 Ni; N to 1 Ni", "CH3NHC*": "C to 3 Ni", "H*": "H to 3 Ni"}, "along_the_path": {"before": {"eV_against_the_top_on_the_structures_mesh": -0.14, "parting_C1–H2_Å": 1.17, "bonded": "C to 3 Ni; H to 1 Ni"}, "top": {"eV_against_the_top_on_the_structures_mesh": 0.0, "parting_C1–H2_Å": 1.52, "bonded": "C to 3 Ni; H to 1 Ni"}, "after": {"eV_against_the_top_on_the_structures_mesh": -0.86, "parting_C1–H2_Å": 2.92, "bonded": "C to 3 Ni; H to 3 Ni"}}, "at_the_top": {"bonds_to_the_slab_Å": {"C1–Ni(s)": [1.86, 1.89, 1.95], "H2–Ni(s)": [1.5]}, "own_bonds_Å": {"C1–N3": 1.35, "N3–H4": 1.02, "N3–C5": 1.46, "C5–H6": 1.1, "C5–H7": 1.1, "C5–H8": 1.1}, "bader_charge_e": -0.16, "bader_charges_e": {"C1": 0.12, "H2": -0.04, "N3": -1.09, "H4": 0.4, "C5": 0.34, "H6": 0.03, "H7": 0.04, "H8": 0.03}, "work_function_eV": {"clean": 5.33, "with_it": 4.07}, "d_band_centre_of_the_bonded_atoms_when_clean_eV": -1.46, "moment_of_the_cell_μB": {"clean": 41.45, "with_it": 39.91}, "largest_move_of_a_slab_atom_Å": 0.1, "wavenumbers_cm-1": "664i 63 86 115 170 230 310 355 419 484 666 975 1087 1132 1288 1395 1424 1430 1460 1954 2921 2989 3044 3441", "structure_Å": "C1 0.00 0.00 1.31; H2 -1.43 0.48 1.55; N3 0.37 -0.02 2.61; H4 1.25 -0.49 2.81; C5 -0.14 0.89 3.63; H6 0.21 0.56 4.62; H7 -1.24 0.88 3.61; H8 0.19 1.93 3.44; Ni(s) 0.09 -1.43 0.08; Ni(s) -1.20 0.75 0.10; Ni(s) 1.31 0.71 0.06"}}, "run_times": ["a search for a fragment's poses with the learned potential PET-MAD (72 atoms): 400 s on 16 vCPUs (AMD EPYC).", "a search for a step's saddles with the learned potential PET-MAD (72 atoms): 747 s on 16 vCPUs (Intel Xeon).", "rev-vdW-DF2 search for a saddle and its ends in our DFT code, with the learned potential PET-MAD choosing the steps, 2 runs (72 atoms): 558 to 2,134 s each on 16 vCPUs (AMD EPYC, Intel Xeon).", "rev-vdW-DF2 relaxation of a slab in our DFT code (64 atoms): 78 s on 16 vCPUs (AMD EPYC).", "rev-vdW-DF2 single point on a slab in our DFT code, with a search for lower electronic states, 3 runs (64 to 72 atoms): 145 to 281 s each on 16 vCPUs (AMD EPYC, Intel Xeon).", "r²SCAN+rVV10 single point on a slab in our DFT code, with a search for lower electronic states, 2 runs (64 to 72 atoms): 550 to 1,147 s each on 16 vCPUs (Intel Xeon).", "optB88-vdW single point on a slab in our DFT code, with a search for lower electronic states, 2 runs (64 to 72 atoms): 140 to 158 s each on 16 vCPUs (AMD EPYC).", "RPBE single point on a slab in our DFT code, with a search for lower electronic states, 2 runs (64 to 72 atoms): 194 to 316 s each on 16 vCPUs (Intel Xeon).", "searches for saddles and their ends with a learned potential, and not DFT (72 atoms): 15 s on one shared H100.", "rev-vdW-DF2 force constants of an adsorbate by finite differences in our DFT code, 2 runs (72 atoms): 746 to 1,561 s each on 16 vCPUs (Intel Xeon)."]}